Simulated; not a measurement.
{"series": "Scattering at Al3Li(111), with one point defect in a cell", "what_changes": "the defect", "about": "These values are gathered from the members' own records, and the series may have further members that aren't given here. A pair of members is compared in the methods that have both. The methods disagree on it if two put it in opposite orders, each by more than any stated margin, and it's otherwise too close to tell if one is within that margin. Signs are counted likewise. A percentage is null where the mean size is within the margin. Agreement between methods doesn't show that they're right.", "quantities": [{"quantity": "drift_lost", "methods_and_checks": ["Plane-wave PAW DFT in the DFT code gave the probabilities with which the face reflects each Bloch state at the Fermi level of a half-infinite crystal into each other one. Boltzmann's equation then gave what that costs a current along the face, with the crystal's own band velocities and one mean free path for all states. Nothing is fitted. Structures were relaxed in r²SCAN (with rVV10 under a sheet), in cells about 1 nm wide, but for steps and ordered layers. A learned potential first relaxed any defects and roughness, and annealed or melted any cover that was laid at random, which may have ordered. All methods share those structures. Faces and their endings were chosen by their geometry, and not by their energies. drift_lost is 0 for a face that keeps every electron's velocity along it, and 1 for a diffuse one, and it passes 1 where electrons are turned back. One minus it is the specularity that gives a thick film the same resistivity under Fuchs' boundary condition on this crystal's own Fermi surface. That isn't the one that the free-electron formula would fit, nor the share that keeps its wavevector. The added resistivity times the thickness is for one such face on a film that is much thicker than the mean free path, and doesn't depend on that path. Both are means over the current's directions in the face, unless one is named. A point defect's cross-section is the rise in drift_lost over the flat bare face's, times the area for each defect. The atoms are frozen. Left out are roughness on scales beyond the cell, any conduction by surface states or by a covering layer itself, collisions while an electron lingers at the face, and a thin film's own quantised bands. This method missed its lab check. The main method differed from 14 measured rises in resistivity of thin single-crystal films, of 6 elemental metals, by a factor of 1.8 on average (all too low), with a guessed roughness or cover and the other face diffuse. In the one magnet it was over fourfold too low. It differed from 12 measured effects of covering or roughening a face by a factor of 2.0 on average, and on differences between one metal's covers did hardly better than predicting none. Nearly all of those measurements are from one laboratory. No compound has a firm check. Earlier calculations of scattering at faces missed too. For adsorbates in eight small cells, a cutoff of 570 eV, a thicker slab and a denser self-consistent mesh each moved drift_lost by at most 1.5%, four times the summed k-points by at most 3% (but one bare face's by 7%), and a deeper and finer relaxation by at most 6%. Cells 1.5 times as wide moved it by at most 3% for four rough faces and by +13% for an oxidised one, and raised four lone adsorbates' cross-sections by 0 to 23%. A smearing of 0.2 eV can itself change a face's reflections. Quantum wave packets, in tight-binding models fitted to DFT, were run on wide unrelaxed films 4 to 10 nm thick, with a lifetime of 15 fs. Their rise over the bulk's resistivity was the following multiple of this model's for the same finite film: 1.07 to 1.4 for rough Cu(111) and Cu(100), 1.4 to 1.6 for rough Rh(111), 1.6 to 2.4 for rough Mo(100), 0.8 to 0.9 for flat Cu(111), 1.2 to 1.3 for flat Rh(111), and 1.6 to 1.9 for flat Mo(100). On flat Cu(100) they gave a rise of 2 to 4%, where this model gives under 0.5%."], "members": [{"member": "flat and bare", "r²SCAN": 0.685, "PBEsol": 0.685, "LAK": 0.683}, {"member": "one adsorbed C in the cell", "note": "It has one in each 111 Å².", "r²SCAN": 0.777, "PBEsol": 0.785, "LAK": 0.781}, {"member": "one adsorbed Cl in the cell", "note": "It has one in each 111 Å².", "r²SCAN": 0.7, "PBEsol": 0.702, "LAK": 0.699}, {"member": "one adsorbed H in the cell", "note": "It has one in each 111 Å².", "r²SCAN": 0.689, "PBEsol": 0.696, "LAK": 0.685}, {"member": "one adsorbed N in the cell", "note": "It has one in each 111 Å².", "r²SCAN": 0.744, "PBEsol": 0.762, "LAK": 0.737}, {"member": "one adsorbed O in the cell", "note": "It has one in each 111 Å².", "r²SCAN": 0.685, "PBEsol": 0.69, "LAK": 0.687}], "agreement": {"margin": 0.02, "all methods": {"on_each_member's_sign": {"agree": 6, "disagree": 0}, "on_each_pair's_order": {"agree": 9, "disagree": 0, "too_close_to_tell": 6}}, "PBEsol against r²SCAN": {"on_each_member's_sign": {"agree": 6, "disagree": 0}, "on_each_pair's_order": {"agree": 9, "disagree": 0, "too_close_to_tell": 6}, "mean_difference": 0.00667, "mean_absolute_difference_as_percent_of_the_mean_size": 0.9, "mean_absolute_difference_in_changes_between_members_as_percent_of_their_mean_size": 17.0}, "LAK against r²SCAN": {"on_each_member's_sign": {"agree": 6, "disagree": 0}, "on_each_pair's_order": {"agree": 9, "disagree": 0, "too_close_to_tell": 6}, "mean_difference": -0.00133, "mean_absolute_difference_as_percent_of_the_mean_size": 0.5, "mean_absolute_difference_in_changes_between_members_as_percent_of_their_mean_size": 11.4}}}]}